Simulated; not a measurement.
{"formula": "Bi2NiInO6", "space_group": "Pc", "property": "lattice thermal conductivity", "of": {"temperature_K": 600}, "method": {"name": "the phonons' Boltzmann equation with three-phonon, four-phonon and isotope scattering but none by spins, and wave-like tunnelling between branches, on forces from r²SCAN+U", "program": "The DFT code, phono3py 4.13 and FourPhonon 1.3, with our own scripts for the force constants", "known_error": "Our test against measurement left out runs that failed such a check."}, "notes": ["The crystal is taken as perfectly ordered, and any mixing of its elements on one kind of site, as in a solid solution, would usually lower the conductivity, and greatly if their masses differ widely.", "The forces are those of the antiferromagnetic state that was calculated, at 0 K. Heat that the spins carry is left out, and so is their scattering of phonons. That scattering would lower the lattice's part, above all where the spins are disordered. In our test at 300 K, MnF₂, MnO and MnTe, and NiO and Fe₂O₃ with a U, came out at 0.7 to 1.4 times their measured conductivities, but Cr₂O₃ at 3.4 times.", "An element's sites are numbered in the order in which the structure lists them.", "Wavevectors q are in the reciprocal axes of the conventional cell.", "The vibrations are calculated without spin–orbit coupling, which can shift them with such heavy atoms.", "The remaining notes are on the crystal's structure and ground state.", "In our tests on oxides of divalent Mn or Ni, the gap in r²SCAN with a U was mostly too narrow, by up to 1.8 eV.", "r²SCAN+U can choose the wrong magnetic order, or give one to a crystal that really has none."], "caution": "Some of these results are doubtful; see the notes after them.", "structure": {"cell": {"a": 5.467, "b": 5.913, "c": 9.606, "beta": 124.46}, "sites": [["Bi", "2a", 0, 0.1953, 0], ["Bi", "2a", 0.4476, 0.2959, 0.4679], ["Ni", "2a", 0.714, 0.2549, 0.2253], ["In", "2a", 0.2167, 0.2475, 0.729], ["O", "2a", 0.0796, 0.0822, 0.2632], ["O", "2a", 0.3399, 0.4296, 0.1813], ["O", "2a", 0.4381, 0.0315, 0.6442], ["O", "2a", 0.6042, 0.3005, 0.9833], ["O", "2a", 0.8325, 0.1877, 0.4674], ["O", "2a", 0.9456, 0.4255, 0.7933]], "relaxed_in": "r²SCAN+U (U = 2.4 eV on Ni)", "starting_structure": "a calculated one from the Alexandria database"}, "values": {"conductivity_W_per_m_K": null}, "ground_state": {"method": "r²SCAN+U", "program": "dft", "energy_above_hull_meV_per_atom": 81, "magnetic_order": "antiferromagnetic"}, "notes_on_the_results": {"notes": ["The conductivity isn't settled, since the fitted force constants miss the cubic forces by 25.3%, where the limit is 25%. That is a failure of the fit, which in a magnet or a metal can come of the electrons changing their state as the atoms move.", "Its phonons' widths are on average 9.6% of their frequencies, where we trust this perturbation theory only up to 8%. The solution itself came to 1.18 W/(m K), as a mean over directions. That and the figures below may be far off, and count as no values. In our tests, crystals that were too anharmonic mostly came out at 0.4 to 0.9 times their measured conductivities, but CuI at 4 times. The force constants were fitted to the forces in 70 randomly displaced supercells, without the long-range forces of Born charges, which couldn't be calculated.", "By direction, the solution came to 1.23 W/(m K) along a, 1.06 along b and 1.24 along c.", "The heat capacity is 3.09 MJ/(m³ K). In displacements as large as classical thermal motion's, the cubic forces are 25% of the harmonic ones. The strongest bonds set that figure, which says little of a loosely held atom. Over all the modes, most of which carry little heat, the phonons' widths are on average 9.6% of their frequencies. Four-phonon collisions make 20% of the scattering of those that carry the heat.", "Half of the heat is carried by phonons below 39 cm⁻¹, and nine tenths below 151, in a spectrum that reaches 559. Half is carried by free paths of over 12 nm, in modes that hold 0.30% of the heat capacity. Half is carried by phonons that are faster than 2.3 km/s, and half by those that live longer than 5.1 ps. These medians follow whichever modes still carry the heat, so more scattering can raise them.", "By frequency, in steps of 50 cm⁻¹ from zero, the shares of the heat are 67, 16, 6, 3, 2 and 1%, with 4% above 300. By branch, counted from the lowest at each wavevector, the first 6 carry 21, 34, 22, 1, 1 and 1%, and the other 54 together 20%.", "These are the 8 modes with the largest shares of the heat on this mesh of 315 wavevectors, each with its number of equivalent wavevectors, its frequency, speed and lifetime, and their joint share: branch 3 at q = (1/9, 0, −1/5), ×2, 38 cm⁻¹, 4.6 km/s, 10 ps, 6.2%; branch 3 at q = (1/9, 0, 0), ×2, 40 cm⁻¹, 4.5 km/s, 7.5 ps, 4.5%; branch 2 at q = (1/9, 0, 0), ×2, 21 cm⁻¹, 2.5 km/s, 18 ps, 3.4%; branch 2 at q = (1/9, 1/7, 0), ×4, 30 cm⁻¹, 2.5 km/s, 9.6 ps, 3.2%; branch 2 at q = (1/9, 1/7, −1/5), ×4, 29 cm⁻¹, 2.4 km/s, 11 ps, 3.1%; branch 2 at q = (0, 1/7, 1/5), ×4, 28 cm⁻¹, 2.5 km/s, 9.0 ps, 2.9%; branch 2 at q = (0, 1/7, 0), ×2, 21 cm⁻¹, 2.6 km/s, 14 ps, 2.9%; branch 1 at q = (0, 0, 1/5), ×2, 21 cm⁻¹, 2.5 km/s, 14 ps, 2.8%. The modes nearest Γ also stand for the longer waves that the mesh misses, so their shares, and those of the lowest frequencies, depend on the mesh. The four-phonon rates are sampled at random, so the lifetime and share of a mode that is scattered mostly that way can be far off.", "It would be 15% higher without four-phonon scattering, the same with one isotope of each element, and the same by relaxation times, which treat every collision as resisting the flow. Tunnelling between modes gives 47% of it, or 0.56 W/(m K), which is left out of the shares of the heat above. Our own correction for the longest sound waves, which phono3py's mesh samples poorly, gives 11% of the conductivity. In grains of 100 nm, whose walls scatter every phonon, it is 1.07 W/(m K), or 91% as much. That includes 0.56 W/(m K) of tunnelling, which was calculated again with the walls' scattering added to the modes' widths. Of the heat in those grains, tunnelling aside, half is carried below 40 cm⁻¹ and nine tenths below 169, and the lowest three branches carry 73%. With tunnelling, the conductivity within such a grain is 1.10 W/(m K) along a, 0.99 along b and 1.13 along c. Tunnelling isn't calculated again for the mean values without four-phonon scattering and with one isotope of each element, but is held at 0.56 W/(m K).", "By the fitted force constants, the lowest optical mode at Γ is 66 cm⁻¹, with 93% of its kinetic energy on Bi (59% on Bi2 and 35% on Bi1); and the lowest mode of the waves that double the cell, at q = (0, 0, 1/2), is 49 cm⁻¹, with 73% of its kinetic energy on Bi (40% on Bi2 and 33% on Bi1) and 13% on In. A mode can be low because its atoms are heavy, so these shares needn't show which atom is held most loosely.", "At 600 K its phonons are strongly damped. Heat then also shifts their frequencies, which is left out, and can change the value by a third or more.", "A separate calculation of its harmonic spectrum, by frozen waves, found no imaginary mode at its own wavevectors.", "The remaining notes are on the crystal's structure and ground state.", "The crystal's relaxation began in space group P2_1/c with 20 atoms in the primitive cell, and didn't keep that symmetry.", "Against the structure on which the magnetic orders were first compared, the lowest one's relaxation shifts atoms by up to 0.18 Å."]}, "run_times": {"this_property": ["Drawing of randomly displaced supercells: 4 s on 4 vCPUs (AMD EPYC).", "r²SCAN+U single point, 72 runs (spin-polarised): from 77 s (120 atoms, 10 k-points) to 22 min (200 atoms, 12 k-points) on 16 vCPUs, summing to 12 h.", "r²SCAN+U single point, 2 runs (200 atoms, 30 k-points, spin-polarised): 23 to 28 min each on 32 vCPUs (Intel Xeon).", "PBEsol+U single point, 5 runs (spin-polarised): from 14 s (40 atoms, 24 k-points) to 2.5 min (40 atoms, 96 k-points) on 16 vCPUs, summing to 6.3 min.", "PBEsol+U search for the lowest filling of the orbitals (40 atoms, 6 k-points, spin-polarised, light settings): 85 s on 4 vCPUs (Intel Xeon).", "PBEsol+U relaxation (40 atoms, 36 k-points, spin-polarised, 7 steps): 45 s on 16 vCPUs (AMD EPYC).", "PBEsol+U single point with band energies, 2 runs (20 atoms, 350 k-points, spin-polarised): 45 s (bands at 89 k-points) and 4.2 min (bands at 262 k-points) on 16 vCPUs.", "phono3py and FourPhonon, phonon Boltzmann transport with three-phonon scattering and randomly sampled four-phonon processes, after a fit of force constants to given forces (20 atoms, 315 three-phonon q-points): 8.2 min on 16 vCPUs (AMD EPYC).", "Together these used 227 vCPU-hours."]}}